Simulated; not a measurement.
{"formula": "TlLaTiO4", "space_group": "P4/nmm", "property": "spin–orbit splittings at the band edges", "method": {"name": "r²SCAN with spin–orbit coupling", "program": "dft", "known_error": "In our tests on 11 semiconductors with no atom heavier than tellurium, r²SCAN's split-off energies were typically 5% under the measured ones (in Carrier and Wei, arXiv:cond-mat/0403409), while its gaps are usually too narrow, and its spin splittings have had only one test against measurement (Sakano et al., arXiv:1205.3005)."}, "notes": ["The bands, and so the gap, were made self-consistent with spin–orbit coupling, with no atom moved.", "The crystal has an inversion, which with time reversal keeps every level twofold, so no band's spins are split.", "Coordinates of k are in the reciprocal axes of the conventional cell.", "The remaining notes are on the crystal's structure and ground state.", "The gap in r²SCAN+rVV10 is typically 20 to 30% too narrow, by our tests."], "values": {"r²SCAN_gap_without_the_coupling_eV": 2.68, "r²SCAN_gap_with_the_coupling_eV": 2.66, "valence_top_at": "near k = (0.42, 0, 0)", "conduction_bottom_at": "Γ", "valence_spin_splitting_meV": 0, "valence_spin_splitting_coefficient_α_eV_Å": 0, "conduction_spin_splitting_meV": 0, "conduction_spin_splitting_coefficient_α_eV_Å": 0}, "structure": {"origin_choice": 2, "cell": {"a": 3.767, "c": 14.66}, "sites": [["Tl", "2c", 0.25, 0.25, 0.0891], ["La", "2c", 0.25, 0.25, 0.4021], ["Ti", "2c", 0.25, 0.25, 0.7438], ["O", "2c", 0.25, 0.25, 0.564], ["O", "2c", 0.25, 0.25, 0.8638], ["O", "4f", 0.75, 0.25, 0.2876]], "relaxed_in": "r²SCAN+rVV10", "starting_structure": "a calculated one, made by putting other elements into a structure from the Materials Project or the Crystallography Open Database and relaxing it with the learned potential PET-OMat"}, "ground_state": {"method": "r²SCAN+rVV10", "program": "dft", "energy_above_hull_meV_per_atom": 28, "magnetic_order": "none"}, "notes_on_the_results": {"notes": ["Without the coupling, neither edge is a threefold level that lies clear of the other bands, so no split-off energy is given."]}, "run_times": {"this_property": ["r²SCAN single point, 2 runs (14 atoms): 9 s (50 k-points) and 26 s (196 k-points) on 4 vCPUs (Intel Xeon).", "r²SCAN single point with band energies, 3 runs (14 atoms, 50 k-points): from 9 s (bands at 7 k-points) to 17 s (bands at 31 k-points) on 4 vCPUs (Intel Xeon), summing to 41 s.", "r²SCAN+SOC single point with band energies (14 atoms, 50 k-points, with a search for the band edges over many further k-points): 17 s on 16 vCPUs (Intel Xeon).", "Together these used 9.6 vCPU-minutes."]}}